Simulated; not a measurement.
{"title": "Diffusion of Ga through NiAl, by Ni vacancies", "series": ["Ga in intermetallic compounds, on a host atom's site", "Guests in NiAl, on the Ni site"], "method": "Plane-wave PAW DFT in our DFT code, in a neutral periodic cell of the ideal crystal, of fixed size, at 0 K, with no zero-point energy or spin–orbit coupling. The learned potential PET-OMat-S 1.0 proposed starting structures, and gives none of the values. r²SCAN relaxed them with quicker settings: a 2×2×2 k-mesh, a smearing of 0.2 eV, coarser grids, larger cores for a host's late metals, and plane waves that fade out around 390 eV. r²SCAN's energies are single points at those structures, on a 6×6×6 mesh (interpolated from a coarser one) with that cutoff at 510 eV and a search for lower electronic and magnetic states, and are extrapolated from a smearing of 0.1 eV to none. PBEsol, RPBE and optB86b-vdW gave single points on the coarse mesh, with spin only where r²SCAN has moments and with those structures stretched to each one's own lattice, and take r²SCAN's correction for the mesh.", "search": "The potential found 6 forms and tried 44 paths between them. r²SCAN then made 7 relaxations, screened the saddles that could matter by single points, and made 8 climbing-image elastic bands, from bent starts. No saddle's vibrations were calculated. The search allows one vacancy, within 5.2 Å of the guest, and at most one host atom on a wrong site, so it leaves out clusters of vacancies. This is diffusion through the perfect lattice, while in a real film grain boundaries are often much faster.", "definitions": "The migration barrier is the highest saddle of the lowest path found on which the guest can travel without end, over the defect's lowest form. The pair has to travel as a whole, so the vacancy must also get round the guest, or leave it and come back. A binding energy is positive where the two attract. The activation energies are the highest saddle over the lone guest on its site, with and without the cost of making the vacancy, and hold at low temperature while few guests are paired. But where a vacancy costs less than the binding energy, most guests on these sites are paired in equilibrium, so the one with equilibrium vacancies counts from the pair, and equals the migration barrier. Clusters aren't allowed for. A guest that prefers another sort of site has to pay that difference too. A removed host atom goes to a reservoir at either of two limits. Each is where the host meets that pure element (face-centred cubic Ni; face-centred cubic Al) or, if that comes first, where the other element's vacancies cost nothing. Each method has its own limits, which are named as in r²SCAN. These are outer bounds, which ignore antisites, the host's other compounds and any that the guest would form. A relaxation volume is by how much the defect would swell a free crystal, and directions are on the conventional cell's three axes.", "known_errors": "Against measurements, the main method's activation energies with equilibrium vacancies, taken at a pure element's chemical potential or midway between the two and not at these records' narrower limits, were 51% off on average (2.25 eV, and at worst 101% too high, for Mo in MoSi₂) for 10 cases in TiC, ZrC, NbC, NiAl, MoSi₂, TiSi₂, CoSi₂ and TiN, and 9 were too high. That misses our mark for the values. The other functionals erred alike. The cell's size and the search's limits explain a part. The rest, which wasn't tested, is probably that real samples are off stoichiometry, and diffuse by clusters of defects or along boundaries. So diffusion in a real film may be many decades faster. The barrier wasn't checked apart from the other terms. In tests, a final mesh 1.6 times as dense moved 9 barriers by 0.01 eV on average (0.4% of their size, and 0.03 eV at most), and 21 vacancies' formation energies by 0.03 eV on average (1.4% of their size, and 0.13 eV at most). Cells of twice the size moved 14 barriers by 0.09 eV on average (3.0% of their size, and 0.39 eV at most), and 12 vacancies' formation energies by 0.07 eV on average (2.3% of their size, and 0.29 eV at most). VASP in our DFT code's place moved 7 barriers by 0.01 eV on average (0.3% of their size, and 0.02 eV at most), and 4 vacancies' formation energies by 0.01 eV on average (0.3% of their size, and 0.02 eV at most). The search can miss a lower path or form. Of 53 routes that a test searched again, twice as hard and with other potentials, 4 ended with a saddle or a resting form over 0.1 eV lower, and 2 with one that much higher, by up to 23% of the barrier. Binding energies are less sure in proportion. The denser mesh moved 7 of them by 0.03 eV on average (9% of their size, and 0.06 eV at most), and the larger cells moved 10 by 0.04 eV (10%, and 0.14 eV at most).", "doubts": ["Some of these results are doubtful; see the notes after them."], "host": {"name": "NiAl", "structure": "CsCl type", "space_group": "Pm-3m (221)", "r²SCAN lattice constants, Å": [2.864, 2.864, 2.864], "r²SCAN bulk modulus, GPa": 176, "supercell": "108 sites, at least 12.15 Å from their images", "formation energy, eV per atom": {"r²SCAN": -0.67, "PBEsol": -0.67, "RPBE": -0.64, "optB86b-vdW": -0.66}, "r²SCAN mean Bader charges, e": {"Ni": -1.94, "Al": 1.94}, "r²SCAN chemical potentials, in eV from the pure elements'": {"Ni-rich": {"Ni": 0.0, "Al": -1.35}, "Al-rich (where Ni vacancies cost nothing)": {"Ni": -1.06, "Al": -0.29}}}, "values": {"migration barrier, eV": {"r²SCAN": 2.89, "PBEsol": 2.73, "RPBE": 2.48, "optB86b-vdW": 2.57}, "vacancy's formation energy, eV": {"against pure Ni": {"r²SCAN": 1.06, "PBEsol": 1.12, "RPBE": 1.04, "optB86b-vdW": 1.06}, "Ni-rich": {"r²SCAN": 1.06, "PBEsol": 1.12, "RPBE": 1.04, "optB86b-vdW": 1.06}, "Al-rich (where Ni vacancies cost nothing)": {"r²SCAN": 0.0, "PBEsol": 0.0, "RPBE": 0.0, "optB86b-vdW": 0.0}}, "activation energy with equilibrium vacancies, eV": {"Ni-rich": {"r²SCAN": 3.85, "PBEsol": 3.76, "RPBE": 3.43, "optB86b-vdW": 3.54}, "Al-rich (where Ni vacancies cost nothing)": {"r²SCAN": 2.89, "PBEsol": 2.73, "RPBE": 2.48, "optB86b-vdW": 2.57}}, "binding energy of the lowest pair, eV": {"r²SCAN": 0.09, "PBEsol": 0.09, "RPBE": 0.09, "optB86b-vdW": 0.09}, "activation energy at a fixed concentration of vacancies, eV": {"r²SCAN": 2.8, "PBEsol": 2.64, "RPBE": 2.39, "optB86b-vdW": 2.48}, "r²SCAN binding energy of a pair 4.96 Å apart, eV": 0.09, "the path's highest hop that moves the guest": {"in which": "an atom of Al moves 2.31 Å and the guest moves 2.29 Å", "its top over the lowest pair, eV": {"r²SCAN": 1.19, "PBEsol": 1.1, "RPBE": 0.98, "optB86b-vdW": 1.04}}, "directions": "That barrier is for travel in all three dimensions.", "agreement": "r²SCAN, PBEsol, RPBE and optB86b-vdW put the migration barrier from 2.48 to 2.89 eV, a spread of 14% of r²SCAN's value."}, "rates": {"about": "Each is log₁₀ of a rate in s⁻¹, as ν exp(−E/kT) with that functional's energy. ν is 5.2 THz, the frequency in a sine-shaped well of the limiting hop's r²SCAN height, length and mass. That leaves out the entropy and the number of equivalent hops, which can add two or more decades, and an error of 0.1 eV is 0.75 decades at 400 °C.", "one pair's passages over the highest saddle": {"100 °C": {"r²SCAN": -26.3, "PBEsol": -24.2, "RPBE": -20.8, "optB86b-vdW": -22.0}, "400 °C": {"r²SCAN": -8.9, "PBEsol": -7.8, "RPBE": -5.9, "optB86b-vdW": -6.5}, "800 °C": {"r²SCAN": -0.8, "PBEsol": -0.1, "RPBE": 1.0, "optB86b-vdW": 0.6}}}, "the lowest form, in r²SCAN": {"form": "The guest is on a site of Ni, 0.08 Å from its centre. Empty site: Ni (4.9 Å from the guest).", "guest's nearest atoms' distances, Å": {"Al": [2.56, 2.56, 2.56, 2.6, 2.6, 2.6, 2.63, 2.63], "Ni": [2.78, 2.78, 2.79, 2.9, 2.9, 2.9]}, "guest's Bader charge, e": -1.21, "guest's Bader volume, Å³": 18.3, "guest's moment, μB": 0.0, "relaxation volume, Å³": 3.3, "atoms around the guest (x y z from it, Å)": "Al 1.55 1.44 1.44; Al -1.44 -1.55 1.44; Al -1.44 1.44 -1.55; Al -1.44 -1.53 -1.53; Al 1.53 1.44 -1.53; Al 1.53 -1.53 1.44; Al 1.52 -1.52 -1.52; Al -1.52 1.52 1.52; Ni -2.78 -0.02 -0.02; Ni 0.02 -0.02 2.78; Ni 0.02 2.78 -0.02; Ni 2.90 -0.04 -0.04; Ni 0.04 -2.90 -0.04; Ni 0.04 -0.04 -2.90"}, "the highest saddle, in r²SCAN": {"on a hop in which": "an atom of Ni moves 2.93 Å", "that atom's nearest atoms' distances, Å": {"Al": [2.16, 2.23, 2.3, 2.39], "Ga": [2.79]}, "guest's nearest atoms' distances, Å": {"Al": [2.57, 2.57, 2.57, 2.58, 2.58, 2.61, 2.66, 2.69], "Ni": [2.6, 2.79, 2.88, 2.9, 2.93, 3.0]}, "guest's Bader charge, e": -1.15, "guest's Bader volume, Å³": 18.5, "guest's moment, μB": 0.0, "relaxation volume, Å³": 10.4, "atoms around the guest (x y z from it, Å)": "Al 1.35 1.51 -1.58; Al 1.36 -1.88 1.11; Al 1.37 1.73 1.32; Al -1.55 -1.49 1.42; Al -1.58 1.45 1.43; Ni 2.60 -0.02 -0.06; Al 1.34 -1.56 -1.60; Al -1.61 1.45 -1.56; Al -1.61 -1.49 -1.56; Ni 1.30 -0.19 2.46; Ni -0.19 2.87 -0.09; Ni -0.13 -0.02 -2.90; Ni -2.93 -0.02 -0.04; Ni -0.25 -2.99 -0.16"}, "path": {"about": "Energies here are r²SCAN's with the quicker settings, over form A, which is the lowest with the final ones. These hops can be repeated without end, and each round advances the guest by 2.86 Å along [0 0 1] on average.", "forms": {"A": {"energy, eV": 0.0, "form": "The guest is on a site of Ni, 0.08 Å from its centre. Empty site: Ni (4.9 Å from the guest)."}, "B": {"energy, eV": 0.07, "form": "The guest is on a site of Ni, 0.03 Å from its centre. Empty site: Ni (4.0 Å from the guest)."}, "C": {"energy, eV": 0.14, "form": "The guest is on a site of Ni, 0.04 Å from its centre. Empty site: Ni (2.9 Å from the guest)."}, "D": {"energy, eV": 0.25, "form": "The guest is on a site of Al, 0.2 Å from its centre. Empty or shared site: Ni (2.3 Å from the guest). An atom of Al (2.6 Å from the guest) stands on a site of Ni."}}, "hops": [{"from": "B", "to": "C", "in which": "an atom of Ni moves 2.93 Å", "top, eV": 2.91}, {"from": "C", "to": "B", "in which": "an atom of Ni moves 2.93 Å", "top, eV": 2.91}, {"from": "B", "to": "D", "in which": "an atom of Al moves 2.31 Å and the guest moves 2.29 Å", "top, eV": 1.18}, {"from": "D", "to": "D", "in which": "an atom of Al moves 2.34 Å and an atom of Al moves 2.34 Å", "top, eV": 1.56}, {"from": "D", "to": "B", "in which": "an atom of Al moves 2.31 Å and the guest moves 2.29 Å", "top, eV": 1.18}]}, "notes_on_the_results": {"doubts": ["A host atom's hop limits the path, and atoms can take wrong sites well under its top. Cycles with two host atoms on wrong sites weren't tried, so the barrier is an upper bound."]}, "run_times": ["r²SCAN relaxation of the perfect supercell, in our DFT code (108 atoms): 32 s on 16 vCPUs (AMD EPYC).", "r²SCAN single points at the full cutoff, on the fine mesh with a search for lower electronic states, and on the coarse mesh, in our DFT code, 8 runs (107 to 108 atoms): 1,017 to 2,915 s each on 16 vCPUs (AMD EPYC, Intel Xeon).", "single points in PBEsol, RPBE, optB86b-vdW, in our DFT code, 4 runs (107 to 108 atoms): 82 to 688 s each on 8 vCPUs (AMD EPYC).", "relaxations of a reference crystal or molecule in each functional, in our DFT code, 8 runs (1 to 8 atoms): 6 to 79 s each on 8 vCPUs (AMD EPYC, Intel Xeon).", "a search for forms and paths with the learned potential PET-OMat-S 1.0, which only proposes structures (107 atoms): 497 s on 8 vCPUs (Intel Xeon).", "a stretch of the search for the lowest path, which is many r²SCAN relaxations and elastic bands, in our DFT code (107 atoms): 1,640 s on 16 vCPUs (Intel Xeon).", "a search for single sites' forms with the learned potential PET-OMat-S 1.0, which only proposes structures, 2 runs (107 to 108 atoms): 53 to 409 s each on 4 vCPUs (AMD EPYC).", "r²SCAN relaxations of one site, in our DFT code, 2 runs (107 to 108 atoms): 25 to 69 s each on 8 vCPUs (AMD EPYC)."]}